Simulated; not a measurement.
{"formula": "MgSe", "space_group": "F-43m", "property": "piezoelectric response", "method": {"name": "r²SCAN+rVV10, from the Berry phases and stresses of strained cells, the Born charges and the vibrations at Γ, at 0 K, with the response to a field in r²SCAN", "program": "dft", "known_error": "In our tests of r²SCAN on three crystals like wurtzite, d₃₃ was 2 to 20% from the measured one, and a soft crystal's coefficients, or those whose electrons' and atoms' parts largely cancel, can be much further off."}, "notes": ["The coefficients are the independent ones of one domain, in Voigt's notation, with x along a and y in the plane of a and b. e is for a held strain, and d for a free crystal.", "The remaining notes are on the crystal's structure and ground state.", "The gap in r²SCAN+rVV10 is typically 20 to 30% too narrow, by our tests."], "structure": {"cell": {"a": 5.929}, "sites": [["Mg", "4a", 0, 0, 0], ["Se", "4c", 0.25, 0.25, 0.25]], "relaxed_in": "r²SCAN+rVV10", "starting_structure": "a calculated one from the Open Quantum Materials Database"}, "values": {"largest_longitudinal_e_C_per_m2": 0.28, "largest_longitudinal_d_pC_per_N": 5.5, "largest_shear_d_pC_per_N": 9.5, "size_of_hydrostatic_d_pC_per_N": 0.0, "largest_longitudinal_g_mV_m_per_N": 90.1, "largest_thickness_coupling_k2_percent": 1.6, "largest_shear_thickness_coupling_k2_percent": 3.8, "largest_clamped_film_e31f_C_per_m2": 0.25, "largest_harvesting_figure_GPa": 1.1, "e_C_per_m2": {"e14": 0.24}, "d_pC_per_N": {"d14": 9.5}, "elastic_constants_GPa": {"C11": 63.6, "C12": 44.6, "C44": 25.7}}, "ground_state": {"method": "r²SCAN+rVV10", "program": "dft", "energy_above_hull_meV_per_atom": 24, "magnetic_order": "none"}, "notes_on_the_results": {"notes": ["The longitudinal e is largest in size along [111], at +0.28 C/m². Of that, −0.49 comes from the electrons with the atoms held, and +0.77 from the atoms' shifts, which follow the vibration at 277 cm⁻¹ (76% Mg and 24% Se, by kinetic energy).", "A plate's most nearly longitudinal thickness vibration has a coupling k² of up to 1.6%, with the plate's normal along [111]. Along it, the static permittivity with the cell held is 6.6, and the stiffness against stretching is 85 GPa. A shear thickness vibration's k² is up to 3.8%, with the normal along [110].", "In a film that its substrate holds in the plane, the transverse coefficient e₃₁,f, which is the charge on its faces for a stretch in the plane, is up to 0.25 C/m² in size, with the film's normal along [111]. The harvesting figure e₃₁,f²/ε is up to 1.1 GPa, with the normal along [111], where the film's relative permittivity is 6.7.", "In size, the largest longitudinal d is 5.5 pC/N, along [111]. The largest voltage coefficient g of a plate with electrodes on its faces, which is d over the free crystal's permittivity, both along its normal, is 90.1 mV m/N, along [111]. The largest shear coefficient of any cut is 9.5 pC/N in size, with the field along [001], and the shear in the plane normal to the field. The crystal isn't polar, so an equal pressure on all sides gives no polarisation.", "The remaining notes are on the crystal's structure and ground state.", "The crystal lies 24 meV per atom above another structure of this formula, a measured one (COD 9008673) in space group Fm-3m."]}, "run_times": {"this_property": ["r²SCAN+rVV10 finite-difference Γ-point phonons with their ground state (2 atoms, 6×6×6 k-mesh): 11 s on 4 vCPUs (AMD EPYC).", "r²SCAN DFPT permittivity and Born charges with their ground state (2 atoms, 6×6×6 k-mesh, 6×6×6 k-mesh for the field's response in a reduced basis): 12 s on 4 vCPUs (AMD EPYC).", "r²SCAN+rVV10 single point with Berry-phase polarisation, 3 runs (2 atoms, 6×6×6 k-mesh): 4 to 6 s each on 4 vCPUs (AMD EPYC), summing to 16 s.", "Together these used 2.6 vCPU-minutes."]}}